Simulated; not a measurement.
{"formula": "KMnIrP2", "space_group": "I-4m2", "property": "relaxed structure and formation energy", "method": {"name": "r²SCAN", "program": "dft", "known_error": "On magnetic metals in our tests, it missed measured formation enthalpies by 0.08 eV per atom and volumes by 2% on average. Its competing phases and elements may have used any of our builds. Put on one zero, their energies agreed within 0.13 meV per atom in nine of ten, but about one magnetic run in fifty ended in another state."}, "notes": ["A learned potential took the relaxation's first steps, and DFT finished it. No distortion of lower symmetry was looked for, except any that an order of spins or orbitals brings, so the crystal may be unstable against one.", "The values with spin–orbit coupling rest on a further run, with no atom moved and the spins started along c. All the others leave it out.", "The hull is built from a list of measured and predicted phases of these elements, in the same method. Most of those were relaxed by a learned potential and then loosely by DFT, which in a few left the potential's cell as it was.", "In our tests the cohesive energies of 22 transition metals missed by 0.4 eV per atom on average, and a compound carries its elements' errors in proportion.", "The states at the Fermi level are averaged over about 0.1 eV.", "Our list of phases has no other structure of this formula, so none was compared.", "r²SCAN can give a metal moments that are too large, or that the real one lacks, and can choose the wrong order."], "structure": {"cell": {"a": 3.841, "c": 13.446}, "sites": [["K", "2a", 0, 0, 0], ["Mn", "2c", 0, 0.5, 0.25], ["Ir", "2d", 0, 0.5, 0.75], ["P", "4e", 0, 0, 0.3484]], "relaxed_in": "r²SCAN", "before_relaxation": {"source": "a calculated one from the Open Quantum Materials Database", "space_group": "I-4m2", "cell": {"a": 3.896, "c": 13.095}, "sites": [["K", "2a", 0, 0, 0], ["Mn", "2c", 0, 0.5, 0.25], ["Ir", "2d", 0, 0.5, 0.75], ["P", "4e", 0, 0, 0.3464]]}}, "values": {"formation_energy_eV_per_atom": -0.67, "energy_above_hull_meV_per_atom": 50, "cohesive_energy_eV_per_atom": 4.26, "band_gap_eV": 0.0, "states_at_fermi_level_per_eV_per_atom": 0.27, "unenhanced_sommerfeld_coefficient_mJ_per_K2_per_mol_of_atoms": 0.63, "density_g_per_cm3": 5.83, "volume_Å3_per_atom": 19.84, "magnetic_order": "ferromagnetic", "kind_of_order_is_decided_in_this_method": true, "net_moment_μB_per_formula_unit": 1.91, "formation_energy_with_spin_orbit_eV_per_atom": -0.664, "band_gap_with_spin_orbit_eV": 0.0, "states_at_fermi_level_with_spin_orbit_per_eV_per_atom": 0.28, "dimensions_of_bonding": 3, "is_polar": false, "nearest_neighbours_Å": {"Ir–P": 2.33, "Mn–P": 2.33, "K–P": 3.4}, "neighbours": {"K": "8 P at 3.40 Å [KP₈ cube]", "Mn": "4 P at 2.33 Å and 4 Ir at 2.72 Å [MnP₄ tetrahedron]", "Ir": "4 P at 2.33 Å and 4 Mn at 2.72 Å [IrP₄ tetrahedron]", "P": "2 Mn at 2.33 Å, 2 Ir at 2.33 Å and 4 K at 3.40 Å"}, "shortest_distances_of_other_pairs_Å": {"K–K": 3.84, "Mn–Mn": 3.84, "Ir–Ir": 3.84, "K–Mn": 3.87, "K–Ir": 3.87}, "lowest_mixture_of_other_formulas": [{"formula": "KMnP", "space_group": "P4/nmm", "share_of_atoms": 0.48, "formation_energy_eV_per_atom": -0.698, "structure_is_from": "the Materials Project"}, {"formula": "IrP2", "space_group": "P2_1/c", "share_of_atoms": 0.24, "formation_energy_eV_per_atom": -0.829, "structure_is_from": "the Materials Project"}, {"formula": "KIr2P2", "space_group": "I4/mmm", "share_of_atoms": 0.2, "formation_energy_eV_per_atom": -0.745, "structure_is_from": "the Materials Project"}, {"formula": "MnIr", "space_group": "P4/mmm", "share_of_atoms": 0.08, "formation_energy_eV_per_atom": -0.471, "structure_is_by_analogy": true}], "energy_above_that_mixture_meV_per_atom": 50}, "notes_on_the_results": {"notes": ["Through its 4 P, Mn shares edges with 4 Ir, and corners with 4 Mn (Mn–P–Mn 111°). Through its 4 P, Ir shares edges with 4 Mn, and corners with 4 Ir (Ir–P–Ir 111°). That count leaves out K.", "The formation energy is relative to bcc K, antiferromagnetic δ-Mn (lower in r²SCAN than its usual form), fcc Ir and black P (measured enthalpies usually start from red P or else from white P, which lies higher)."]}, "run_times": {"relaxation_and_ground_state": ["The learned potential PET-OMat, first guess at the structure, which DFT may not use (5 atoms): 6 s on 4 vCPUs (AMD EPYC).", "r²SCAN single point, 10 runs: from 10 s (5 atoms, 100 k-points, spin-polarised) to 37 s (5 atoms, 972 k-points, spin-polarised) on 4 vCPUs (Intel Xeon), summing to 3.7 min.", "r²SCAN single point, 6 runs (spin-polarised): from 12 s (10 atoms, 486 k-points) to 87 s (20 atoms, 240 k-points) on 16 vCPUs, summing to 3.7 min.", "r²SCAN relaxation (5 atoms, 400 k-points, spin-polarised, 5 steps): 29 s on 4 vCPUs (Intel Xeon).", "r²SCAN relaxation, 2 runs (spin-polarised): 10 s (10 atoms, 200 k-points, 6 steps) and 71 s (20 atoms, 120 k-points, 5 steps) on 16 vCPUs.", "r²SCAN single point, 3 runs (5 atoms, spin-polarised, light settings): from 30 s (392 k-points) to 45 s (576 k-points) on 4 vCPUs (Intel Xeon), summing to 1.9 min.", "r²SCAN single point with band energies (5 atoms, 972 k-points, bands at 210 k-points, spin-polarised): 37 s on 16 vCPUs (Intel Xeon).", "r²SCAN single point with density of states (5 atoms, 243 k-points, 1,944-point k-mesh for the density of states, spin-polarised): 35 s on 4 vCPUs (Intel Xeon).", "r²SCAN+SOC single point with density of states (5 atoms, 243 k-points, 1,944-point k-mesh for the density of states): 24 s on 16 vCPUs (Intel Xeon).", "Together these used 2.1 vCPU-hours."]}}